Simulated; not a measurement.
{"formula": "Zn2NiPaO6", "space_group": "C2/c", "property": "electric field gradients and quadrupole couplings", "method": {"name": "r²SCAN+U (U = 2.4 eV on Ni)", "program": "our DFT code", "known_error": "In our tests on 74 crystals, none a known magnet or with a U, 83 quadrupole couplings lay typically 10% from the measured ones, but small ones can be far off, and in four salts with nearly degenerate d orbitals Fe's Mössbauer splittings were mostly 1.6 to 3 times too large."}, "notes": ["The gradients are for atoms at rest. Vzz is the tensor's principal value of largest size. A coupling is the size of eQVzz/h, for the isotope's tabulated quadrupole moment Q (Stone, IAEA, INDC(NDS)-0833, 2021). A site's number counts its element's sites in the structure's order.", "Spin–orbit coupling is left out, which can move the gradients at and beside Pa. In our tests it moved some heavy elements' by next to nothing, and Bi's in Bi₂Se₃ by over half.", "The gradient at Ni is less sure than the known error says. In our repeats of gradients over 0.3 × 10²¹ V/m² that passed our other checks, our DFT code's and VASP's sizes differed by over a quarter at 17 of 48 sites of Ni and 12 of 44 of Ir, against 4% of all others.", "The gradients are those of the magnetic state, whose order, uneven filling of the orbitals or slight distortion can give a site a gradient or an asymmetry that the structure's symmetry forbids. Where it makes a site's atoms differ, the largest is given. An NQR line leaves out the hyperfine field of that order, which would split it.", "The remaining notes are on the crystal's structure and ground state.", "Few compounds of Pa have been made, so a missing competing phase is likelier than usual.", "r²SCAN+U can choose the wrong magnetic order, or give one to a crystal that really has none."], "caution": "Some of these results are doubtful; see the notes after them.", "values": {"sites": {"Zn": {"Vzz_1e21_V_per_m2": -1.85, "asymmetry": 0.76, "Vzz_axis": "at 62° to its shortest bond (to O)", "isotope": "67Zn", "quadrupole_coupling_size_MHz": 5.46, "highest_NQR_line_MHz": 1.5}, "Ni": {"Vzz_1e21_V_per_m2": 4.65, "asymmetry": 0.09, "isotope": "61Ni", "quadrupole_coupling_size_MHz": 18.2, "highest_NQR_line_MHz": 9.13}, "Pa": {"Vzz_1e21_V_per_m2": null}, "O1": {"Vzz_1e21_V_per_m2": -7.13, "asymmetry": 0.98, "isotope": "17O", "quadrupole_coupling_size_MHz": 4.41, "highest_NQR_line_MHz": 1.17}, "O2": {"Vzz_1e21_V_per_m2": 6.94, "asymmetry": 0.51, "isotope": "17O", "quadrupole_coupling_size_MHz": 4.3, "highest_NQR_line_MHz": 1.23}, "O3": {"Vzz_1e21_V_per_m2": -3.7, "asymmetry": 0.69, "isotope": "17O", "quadrupole_coupling_size_MHz": 2.29, "highest_NQR_line_MHz": 0.638}}}, "structure": {"cell": {"a": 10.467, "b": 9.084, "c": 5.293, "beta": 103.77}, "sites": [["Zn", "8f", 0.2101, 0.0996, 0.3326], ["Ni", "4e", 0, 0.4143, 0.25], ["Pa", "4e", 0, 0.7868, 0.25], ["O", "8f", 0.0989, 0.4154, 0.6017], ["O", "8f", 0.1127, 0.2615, 0.1318], ["O", "8f", 0.1361, 0.0719, 0.6287]], "relaxed_in": "r²SCAN+U (U = 2.4 eV on Ni)", "starting_structure": "a calculated one from the Alexandria database"}, "ground_state": {"method": "r²SCAN+U", "program": "our DFT code", "energy_above_hull_meV_per_atom": 108, "magnetic_order": "ferromagnetic", "kind_of_order_is_decided_in_this_method": false}, "notes_on_the_results": {"notes": ["In 10²¹ V/m², Vzz comes out as −28.1 (asymmetry 0.21) at Pa. That isn't given as a value, since the f shell may be partly filled, and this calculation can't be relied on for which of its orbitals are filled.", "At Ni, O1, O2 and O3, a coarser mesh of k-points may change the gradient by up to a quarter, or by 0.04 × 10²¹ V/m² where it is small.", "Where the asymmetry is near 1, Vzz's sign and axis say little.", "The remaining notes are on the crystal's structure and ground state.", "The magnetic order is undecided, since the lowest states are too close to rank with confidence.", "The gap depends on the order: in r²SCAN+U and on the same k-points, another state, with opposed spins and no net moment, has a gap of 0.21 eV.", "The electrons with a U may settle in several states, and this is the lowest that a search found in this cell.", "The crystal comes out as a metal with its U, which suits insulators: a U favours moments, and an order of charges or orbitals that would open a gap can be missed.", "Spin–orbit coupling takes the ground state's density of states at the Fermi level from 0.06 to 0.13 per eV per atom."]}, "run_times": {"this_property": ["Our DFT code, r²SCAN+U single point with electric field gradients, 2 runs (20 atoms, spin-polarised): 95 s (405 k-points) and 5.1 min (768 k-points) on 16 vCPUs (Intel Xeon)."]}}